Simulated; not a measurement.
{"formula": "C8H14N2O5", "space_group": "Cc", "property": "refractive index and optical absorption", "method": {"name": "r²SCAN+rVV10 by independent particles, moved to HSE06's gap, without excitons, local fields, phonons or spin–orbit coupling", "program": "dft", "known_error": "In our tests on three crystals of molecules or rare-gas atoms the refractive index was 6 to 9% too high, partly because their relaxed cells are denser than the measured ones."}, "notes": ["The onsets rest on HSE06's gap, which is too narrow in such crystals, and leave out excitons, which lower a real edge and so take back much of that error, or reverse it. In our two tests, that gap lay 0.3 and 0.4 eV above the measured edge of absorption.", "Coordinates of k are in the reciprocal axes of the conventional cell.", "The remaining notes are on the crystal's structure and ground state.", "In a crystal of molecules, the gap in r²SCAN+rVV10 was typically 35 to 45% narrower than by G₀W₀ in our tests."], "values": {"refractive_index_at_long_wavelengths": 1.58, "electronic_permittivity": 2.51, "refractive_index_at_589_nm": 1.6, "refractive_index_at_589_nm_by_polarisation": {"along b": 1.59, "nearly perpendicular to the bc plane": 1.59, "at 10° from c": 1.62}, "birefringence_at_long_wavelengths": 0.034, "birefringence_at_589_nm": 0.036, "abbe_number": 61, "onset_of_direct_absorption_at_1_per_μm_eV": 5.88, "onset_above_band_gap_eV": 0.08, "onset_of_direct_absorption_at_10_per_μm_eV": 7.17, "direct_absorption_at_589_nm_per_μm": 0, "efficiency_of_an_ideal_solar_cell_0.5_μm_thick_by_direct_absorption_percent": 0.0}, "structure": {"cell": {"a": 5.2, "b": 18.807, "c": 9.926, "beta": 95.4}, "sites": [["C", "4a", 0, 0.0523, 0], ["C", "4a", 0.0424, 0.253, 0.7193], ["C", "4a", 0.1949, 0.0887, 0.9215], ["C", "4a", 0.2131, 0.3296, 0.2068], ["C", "4a", 0.2469, 0.4094, 0.8455], ["C", "4a", 0.2575, 0.443, 0.7091], ["C", "4a", 0.4032, 0.2437, 0.3496], ["C", "4a", 0.4778, 0.4129, 0.6364], ["H", "4a", 0.0379, 0.2539, 0.9404], ["H", "4a", 0.0587, 0.305, 0.6731], ["H", "4a", 0.059, -0.0036, 0.0117], ["H", "4a", 0.0616, 0.4079, 1.0034], ["H", "4a", 0.0704, 0.4347, 0.6509], ["H", "4a", 0.158, 0.0808, 0.2011], ["H", "4a", 0.1022, 0.3203, 0.3978], ["H", "4a", 0.2349, 0.2293, 0.7381], ["H", "4a", 0.2765, 0.5005, 0.7231], ["H", "4a", 0.2834, 0.196, 0.3519], ["H", "4a", 0.3357, 0.091, 0.7495], ["H", "4a", 0.3147, 0.448, 0.438], ["H", "4a", 0.4143, 0.3139, 0.0433], ["H", "4a", 0.4516, 0.3555, 0.6221], ["O", "4a", 0.0596, 0.3778, 0.161], ["O", "4a", 0.0524, 0.4314, 0.9121], ["O", "4a", 0.1917, 0.0676, 0.7943], ["O", "4a", 0.345, 0.1337, 0.972], ["O", "4a", 0.4052, 0.3654, 0.8912], ["N", "4a", 0.2417, 0.3074, 0.3364], ["N", "4a", 0.3708, 0.2926, 0.1328]], "relaxed_in": "r²SCAN+rVV10", "starting_structure": "a measured one from the Crystallography Open Database"}, "ground_state": {"method": "r²SCAN+rVV10", "program": "dft", "energy_above_hull_meV_per_atom": 119, "magnetic_order": "none"}, "notes_on_the_results": {"notes": ["Every transition is moved up by 1.17 eV, which makes the least direct gap 5.81 eV, as in HSE06. That is also its band gap, to within 0.02 eV.", "The transition across r²SCAN+rVV10's least direct gap, at the zone-boundary point k = (0, 1, 0), is weak: its Kane energy 2|p|²/m is 0.15 eV, as a mean over polarisations. The first transition at that point whose mean Kane energy is 1 eV or more lies 2.53 eV higher.", "Some polarisation reaches 1 per μm at 5.82 eV, and at 6.09 eV all of them do, a spread of 0.27 eV. The first polarisation lies at 13° from c and the last nearly perpendicular to the bc plane, 84° apart.", "Up to 13 eV, the mean ε₂, smoothed by 0.1 eV, has peaks of 0.31 at 6.2 eV, 1.5 at 7.4 eV, 4.1 at 8.4 eV and 1.4 at 9.9 eV.", "The remaining notes are on the crystal's structure and ground state.", "Its volume ends 6% smaller than in the measured structure from which it began. The calculation leaves out thermal and zero-point expansion."]}, "run_times": {"this_property": ["HSE06 single point with band energies (58 atoms, 10 k-points, bands at 5 k-points): 32 s on 16 vCPUs (AMD EPYC).", "r²SCAN+rVV10 single point with independent-particle optics (58 atoms, 45 k-points, 213 bands, k·p interpolation between the k-points): 45 s on 16 vCPUs (AMD EPYC).", "r²SCAN+rVV10 single point with independent-particle optics (58 atoms, 45 k-points, 1 k-point for the optics, 89 empty bands): 40 s on 16 vCPUs (AMD EPYC).", "Together these used 31 vCPU-minutes."]}}